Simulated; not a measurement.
{"guest": "N", "face": "IrAl(110)", "about": "N on the face and between the atoms under it. That bears on whether it gathers at the face of a growing film of IrAl, or is buried in it. The face was cut from the crystal with a = 3.01 Å, with Al and Ir outermost.", "coverage": "1 N atom in the cell, or 2.0 on each nm²", "method": "Plane-wave PAW DFT in VASP 6.6.1, with its usual datasets at 450 eV. rev-vdW-DF2 made the structures, from the proposals of the learned potential PET-MAD. RPBE, BEEF-vdW and r²SCAN+rVV10 are single points on those, with all lengths scaled to each one's own lattice. The face is an ideal one, in a small cell with no other defect, and energies are electronic unless they say otherwise. The slab is Al24Ir24, 10.8 Å thick with its lowest 16 atoms held, in a cell of 0.51 nm² by 24.1 Å. Its k-mesh is 3×3 for structures and 5×5 for energies, which are extrapolated from a Gaussian smearing of 0.2 eV, and have a dipole correction. The slab's runs have no spin, and each state was tested for a magnet from one start in rev-vdW-DF2. Against rev-vdW-DF2's, lengths are +0.8% in RPBE, +0.5% in BEEF-vdW, -0.5% in r²SCAN+rVV10. A depth is measured from the surface that a ball of radius 4 Å traces as it rolls over the film's nuclei. An atom is on the face where that is negative, shallow down to 2.15 Å, and deep from there to 4.3 Å.", "search": "PET-MAD relaxed 113 starts of the atom, on the face and under it, and found 12 minima that leave the other atoms on their sites. DFT relaxed the lowest few of each zone, and also started in up to three shallow holes where PET-MAD has no minimum. A zone's state is the lowest that ended there. Any structure in which whole planes of the film had slid was set aside, even if lower, since these values are for the unfaulted film. PET-MAD then tried 0 bands between near minima, and 0 pushes of the atom. A top is the highest saddle that DFT converged on the lowest route that was found between two states, and was followed down on both sides. A route may begin at any site on the face whose depth is less than −0.8 Å, since moves along the face are taken to be easier. A lower state or route may exist, and a hop this near the face needn't have the bulk's barrier. Last, as a test, each buried state with a film atom over 0.6 Å off its clean site was shaken at random, by about 0.08 Å an atom, and relaxed again. One such shake can miss an unstable state.", "known_errors": ["Our check against measurements, mostly quoted ones, had only lone atoms in pure metals, with no halogen and only two on a lattice site. It added the interstitials' zero-point energies. For the deepest H's energy against the enthalpy of solution in the bulk, in 14 cases (H), rev-vdW-DF2 was off by a mean 0.11 eV (24% of their mean size), and by 21% in the changes between them, which met our mark. The first figure is 42% in RPBE, 52% in BEEF-vdW and 23% in r²SCAN+rVV10. For the face's state against the deepest, beside the enthalpy of segregation, in 15 cases (C, S, Si and H), rev-vdW-DF2 was off by a mean 0.29 eV (23% of their mean size), and by 56% in the changes between them, which missed our mark. The first figure is 25% in RPBE, 25% in BEEF-vdW and 30% in r²SCAN+rVV10. Those on a lattice site were off by 0.70 eV (50%) and 0.75 eV (79%), against measurements that we had marked beforehand as weak.", "For the barriers against measured ones, most of which are of diffusion in the bulk and were set beside the inner hop's, in 15 cases (C, H, N and O), rev-vdW-DF2 was off by a mean 0.24 eV (18% of their mean size), and by 34% in the changes between them, which missed our mark. The first figure is 17% in RPBE, 19% in BEEF-vdW and 19% in r²SCAN+rVV10.", "In random samples, the differences between a case's states and tops moved by a mean 0.01 eV (1% of their mean size) and at most 0.10 eV, in 174 cases, with two more k-points each way in rev-vdW-DF2. Lone atoms' formation energies then moved by a mean 0.01 eV (1% of their mean size) and at most 0.14 eV, in 171 cases. The Bader charges' grid wasn't tested.", "Our DFT code, a second code with its own datasets, differed on the energies between states and tops by a mean 0.02 eV (1% of their mean size) and at most 0.14 eV, in 122 cases, and in r²SCAN+rVV10 by a mean 0.02 eV (1% of their mean size) and at most 0.15 eV, in 122 cases. It didn't repeat the formation energies.", "On lattice sites, a larger slab moved those differences in rev-vdW-DF2 by a mean 0.11 eV (13% of their mean size) and at most 0.53 eV, in 18 cases, and the formation energies by a mean 0.09 eV (5% of their mean size) and at most 0.59 eV, in 20 cases.", "Between the atoms, a larger slab moved those differences in rev-vdW-DF2 by a mean 0.08 eV (4% of their mean size) and at most 0.37 eV, in 9 cases, and the formation energies by a mean 0.05 eV (4% of their mean size) and at most 0.20 eV, in 9 cases.", "With three times the starts, on the same potential, 1 of 119 states and 1 of 15 tops were new or over 0.05 eV lower."], "states": {"on the face": {"formation_energy_eV": {"from": "NH3 less 3/2 H2, in the gas", "rev-vdW-DF2": 1.08, "RPBE": 1.52, "BEEF-vdW": 1.22, "r²SCAN+rVV10": 1.17, "range": "0.44 eV, 35% of their mean size", "signs": "agree"}, "in_rev-vdW-DF2": {"depth_Å": -0.86, "height_over_the_clean_face's_outermost_atoms_Å": 0.69, "nearest_neighbours_Å": {"Al": [1.84, 1.84], "Ir": [2.26, 2.26]}, "bader_charge_e": -1.6, "largest_move_of_a_film_atom_Å": 0.37, "strain_energy_of_the_film_without_its_guests_on_the_structures_mesh_eV": 0.54, "wavenumbers_cm-1": "248 317 749", "it_and_its_neighbours_Å": "N 0.00 0.00 0.69; Al 1.46 -1.03 0.24; Al -1.46 1.03 0.23; Ir -1.18 -1.67 -0.28; Ir 1.18 1.67 -0.28"}}, "shallow": {"formation_energy_eV": {"from": "NH3 less 3/2 H2, in the gas", "rev-vdW-DF2": 3.04, "RPBE": 3.66, "BEEF-vdW": 3.37, "r²SCAN+rVV10": 3.42, "range": "0.62 eV, 18% of their mean size", "signs": "agree"}, "energy_over_that_on_the_face_eV": {"rev-vdW-DF2": 1.96, "RPBE": 2.14, "BEEF-vdW": 2.15, "r²SCAN+rVV10": 2.25, "range": "0.29 eV, 14% of their mean size", "signs": "agree"}, "in_rev-vdW-DF2": {"depth_Å": 0.69, "height_over_the_clean_face's_outermost_atoms_Å": -0.99, "nearest_neighbours_Å": {"Al": [1.87, 1.9], "Ir": [2.16, 2.16, 2.23, 2.23]}, "bader_charge_e": -1.56, "largest_move_of_a_film_atom_Å": 0.56, "strain_energy_of_the_film_without_its_guests_on_the_structures_mesh_eV": 1.04, "wavenumbers_cm-1": "383 452 614", "it_and_its_neighbours_Å": "N 0.00 0.00 -0.99; Al -0.70 -0.99 0.43; Al 0.78 1.10 -2.33; Ir 2.02 0.02 -0.21; Ir -0.65 1.91 -0.21; Ir 0.71 -1.64 -2.31; Ir -1.79 0.13 -2.31"}}, "deep": {"formation_energy_eV": {"from": "NH3 less 3/2 H2, in the gas", "rev-vdW-DF2": 3.91, "RPBE": 4.4, "BEEF-vdW": 4.14, "r²SCAN+rVV10": 4.44, "range": "0.53 eV, 13% of their mean size", "signs": "agree"}, "energy_over_that_on_the_face_eV": {"rev-vdW-DF2": 2.82, "RPBE": 2.88, "BEEF-vdW": 2.92, "r²SCAN+rVV10": 3.27, "range": "0.45 eV, 15% of their mean size", "signs": "agree"}, "in_rev-vdW-DF2": {"depth_Å": 2.78, "height_over_the_clean_face's_outermost_atoms_Å": -2.96, "nearest_neighbours_Å": {"Al": [1.89, 1.89], "Ir": [1.99, 2.0]}, "bader_charge_e": -1.72, "largest_move_of_a_film_atom_Å": 0.62, "strain_energy_of_the_film_without_its_guests_on_the_structures_mesh_eV": 1.91, "wavenumbers_cm-1": "414 482 786", "it_and_its_neighbours_Å": "N 0.00 0.00 -2.96; Al -0.83 1.45 -2.07; Al 1.65 -0.30 -2.07; Ir 0.58 0.82 -4.68; Ir -1.01 -1.43 -2.00"}}}, "barriers": {"rates": "By transition-state theory for one atom, at kT/h over the highest in free energy of the top and the two states, with no tunnelling or count of equivalent paths. Only that atom vibrates, harmonically and as in rev-vdW-DF2, with modes under 50 cm⁻¹ raised to that. At a top it has the two modes across its own motion.", "°C": [200, 300, 400], "from the face to the shallow state": {"route": "PET-MAD had no route, so DFT searched from the straight line between the buried state and a near site on the face.", "inward": {"barrier_eV": {"rev-vdW-DF2": 2.07, "RPBE": 2.19, "BEEF-vdW": 2.24, "r²SCAN+rVV10": 2.43, "range": "0.36 eV, 16% of their mean size"}, "rev-vdW-DF2_zero_point_change_to_the_top_eV": -0.01, "rev-vdW-DF2_prefactor_at_300_°C_per_s": "4.4e+12", "log10_rate_constant_per_s": {"rev-vdW-DF2": [-9.3, -5.4, -2.7], "RPBE": [-10.6, -6.5, -3.7], "BEEF-vdW": [-11.1, -6.9, -4.0], "r²SCAN+rVV10": [-13.2, -8.7, -5.5], "range": [3.9, 3.3, 2.8]}}, "outward": {"barrier_eV": {"rev-vdW-DF2": 0.11, "RPBE": 0.05, "BEEF-vdW": 0.09, "r²SCAN+rVV10": 0.18, "range": "0.13 eV, 121% of their mean size"}, "rev-vdW-DF2_zero_point_change_to_the_top_eV": -0.02, "rev-vdW-DF2_prefactor_at_300_°C_per_s": "6.8e+12", "log10_rate_constant_per_s": {"rev-vdW-DF2": [11.9, 12.1, 12.2], "RPBE": [12.4, 12.5, 12.6], "BEEF-vdW": [12.1, 12.2, 12.3], "r²SCAN+rVV10": [11.0, 11.4, 11.6], "range": [1.4, 1.1, 1.0]}}, "top_in_rev-vdW-DF2": {"depth_Å": 0.17, "height_over_the_clean_face's_outermost_atoms_Å": -0.54, "nearest_neighbours_Å": {"Al": [1.83, 2.1], "Ir": [2.04, 2.04]}, "bader_charge_e": -1.41, "largest_move_of_a_film_atom_Å": 0.77, "strain_energy_of_the_film_without_its_guests_on_the_structures_mesh_eV": 1.33, "wavenumbers_cm-1": "506 663", "it_and_its_neighbours_Å": "N 0.00 0.00 -0.54; Al -0.86 -1.22 0.52; Ir -0.69 1.90 -0.25; Ir 2.02 -0.01 -0.25; Al 0.69 0.98 -2.27"}, "minima_on_its_two_sides_in_rev-vdW-DF2": {"outer": {"is": "on the face", "depth_Å": -1.29, "eV_against_the_top_on_the_structures_mesh": -1.68}, "inner": {"is": "shallow", "depth_Å": 0.68, "eV_against_the_top_on_the_structures_mesh": -0.1}}}, "from the shallow state to the deep state": {"route": "PET-MAD had no route, so DFT searched from the straight line between the two states.", "inward": {"barrier_eV": {"rev-vdW-DF2": 1.18, "RPBE": 1.08, "BEEF-vdW": 1.09, "r²SCAN+rVV10": 1.32, "range": "0.24 eV, 21% of their mean size"}, "rev-vdW-DF2_zero_point_change_to_the_top_eV": -0.02, "rev-vdW-DF2_prefactor_at_300_°C_per_s": "7.0e+12", "log10_rate_constant_per_s": {"rev-vdW-DF2": [0.4, 2.6, 4.2], "RPBE": [1.5, 3.5, 4.9], "BEEF-vdW": [1.4, 3.4, 4.9], "r²SCAN+rVV10": [-1.1, 1.4, 3.1], "range": [2.6, 2.1, 1.8]}}, "outward": {"rev-vdW-DF2_zero_point_change_to_the_top_eV": -0.03, "rev-vdW-DF2_prefactor_at_300_°C_per_s": "8.4e+12"}, "top_in_rev-vdW-DF2": {"depth_Å": 2.19, "height_over_the_clean_face's_outermost_atoms_Å": -2.44, "nearest_neighbours_Å": {"Al": [1.82, 1.82], "Ir": [2.09, 2.14]}, "bader_charge_e": -1.52, "largest_move_of_a_film_atom_Å": 0.33, "strain_energy_of_the_film_without_its_guests_on_the_structures_mesh_eV": 1.5, "wavenumbers_cm-1": "419 779", "it_and_its_neighbours_Å": "N 0.00 0.00 -2.44; Al -1.32 1.21 -2.13; Al 1.58 -0.84 -2.13; Ir -1.19 -1.68 -2.12; Ir 0.22 0.32 -4.55"}, "minima_on_its_two_sides_in_rev-vdW-DF2": {"outer": {"is": "shallow", "depth_Å": 1.77, "eV_against_the_top_on_the_structures_mesh": -0.57}, "inner": {"is": "deep", "depth_Å": 2.78, "eV_against_the_top_on_the_structures_mesh": -0.32}}}}, "doubts": ["Some of these results are doubtful; see the notes after them."], "notes_on_the_results": {"doubts": ["The deep state has a whole plane of the film shifted sideways by 0.3 Å, so its energy may depend on the slab's size."]}, "run_times": ["rev-vdW-DF2 single points on a crystal at several volumes in VASP (2 atoms): 395 s on 16 vCPUs (AMD EPYC).", "RPBE single points on a crystal at several volumes in VASP (2 atoms): 24 s on 16 vCPUs (AMD EPYC).", "BEEF-vdW single points on a crystal at several volumes in VASP (2 atoms): 438 s on 16 vCPUs (AMD EPYC).", "r²SCAN+rVV10 single points on a crystal at several volumes in VASP (2 atoms): 107 s on 16 vCPUs (AMD EPYC).", "a search with the learned potential PET-MAD, 4 runs (48 to 49 atoms): 26 to 128 s each on 16 vCPUs (AMD EPYC).", "rev-vdW-DF2 relaxation of a slab in VASP, with the learned potential PET-MAD choosing the steps, 12 runs (48 to 49 atoms): 300 to 930 s each on 16 vCPUs (AMD EPYC).", "rev-vdW-DF2 single point on a slab in VASP, with Bader's charges by critic2, 6 runs (48 to 49 atoms): 237 to 428 s each on 16 vCPUs (AMD EPYC, Intel Xeon).", "RPBE, BEEF-vdW and r²SCAN+rVV10 single points on a slab in VASP, 6 runs (48 to 49 atoms): 1,025 to 3,581 s each on 16 vCPUs (AMD EPYC, Intel Xeon).", "rev-vdW-DF2 test for spin in VASP (48 atoms): 706 s on 16 vCPUs (AMD EPYC).", "rev-vdW-DF2 test for spin, force constants of a guest, and single point without it in VASP, 5 runs (49 atoms): 865 to 1,290 s each on 16 vCPUs (AMD EPYC, Intel Xeon).", "rev-vdW-DF2 band between two minima in VASP, with the learned potential PET-MAD choosing the steps, 2 runs (49 atoms): 2,496 to 2,854 s each on 32 vCPUs (AMD EPYC).", "rev-vdW-DF2 relaxation of a molecule, and its single points in four functionals, in VASP, 2 runs (2 to 4 atoms): 132 to 197 s each on 16 vCPUs (AMD EPYC, Intel Xeon)."]}